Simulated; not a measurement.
{"formula": "MnSbTe2I", "space_group": "C2/m", "property": "effective masses", "method": {"name": "r²SCAN+rVV10 without spin–orbit coupling or phonons, as the bare bands' conductivity masses, averaged over each edge's carriers at 300 K", "program": "The DFT code and BoltzTraP2 26.3.1", "known_error": "We have no test on magnets, whose masses depend strongly on the functional."}, "notes": ["A carrier's mass is the harmonic mean over directions.", "The distance to the next band is the least at one k-point, among the states within 0.1 eV of the edge.", "Spin–orbit coupling on its heavy atoms can change the masses markedly.", "The moments are held in their order, which a real crystal may have lost at 300 K. Another order, even of nearly the same energy, can halve or double a heavy mass.", "The remaining notes are on the crystal's structure and ground state.", "Without a U, the gap in r²SCAN+rVV10 of a compound with moments on an open d shell can be several times too narrow.", "With spin–orbit coupling a gap in r²SCAN+rVV10 is usually too narrow, so it needn't be nearer the real one than the gap without.", "r²SCAN+rVV10 can choose the wrong magnetic order, or give one to a crystal that really has none."], "caution": "The crystal's structure or ground state is in some doubt; see the notes after the results.", "structure": {"cell": {"a": 13.977, "b": 4.22, "c": 10.673, "beta": 89.51}, "sites": [["Mn", "2a", 0, 0, 0], ["Mn", "2c", 0, 0, 0.5], ["Sb", "4i", 0.2877, 0, 0.187], ["Te", "4i", 0.0735, 0, 0.7538], ["Te", "4i", 0.3633, 0, 0.9404], ["I", "4i", 0.3692, 0, 0.5726]], "relaxed_in": "r²SCAN+rVV10", "starting_structure": "a calculated one, made by putting other elements into a structure from the Materials Project or the Crystallography Open Database and relaxing it with the learned potential PET-OMat"}, "values": {"electron_mass_mₑ": 0.45, "electron_masses_by_direction_mₑ": {"along b": 0.3, "at 17° from [101]": 0.56, "at 20° from the normal to the ab plane": 0.63}, "electron_density_of_states_mass_mₑ": 0.65, "effective_density_of_conduction_states_at_300_K_per_cm3": 1.3e+19, "distance_to_the_next_conduction_band_of_its_spin_eV": 0.01, "hole_mass_mₑ": 1.2, "hole_masses_by_direction_mₑ": {"along b": 0.69, "at 8° from [101]": 1.3, "at 23° from [10−1]": 2.9}, "hole_density_of_states_mass_mₑ": 3.6, "effective_density_of_valence_states_at_300_K_per_cm3": 1.7e+20, "distance_to_the_next_valence_band_of_its_spin_eV": 0.01}, "ground_state": {"method": "r²SCAN+rVV10", "program": "dft", "energy_above_hull_meV_per_atom": 10, "magnetic_order": "antiferromagnetic"}, "notes_on_the_results": {"notes": ["The magnetic cell is twice as large as the crystal's primitive cell. That folds the bands, so the next band can be the same one, brought from another wavevector.", "The remaining notes are on the crystal's structure and ground state.", "The ground state's band edges weren't searched for again with spin–orbit coupling, so its gap with that may be too wide."]}, "run_times": {"this_property": ["r²SCAN+rVV10 single point with band energies, 7 runs (20 atoms, 72 k-points, spin-polarised): from 34 s (bands at 2 k-points) to 4.9 min (bands at 320 k-points) on 16 vCPUs, summing to 20 min.", "BoltzTraP2, band interpolation and Boltzmann transport (20 atoms, 20 bands, 715 irreducible k-points): 18 s on 4 vCPUs (AMD EPYC).", "Together these used 5.3 vCPU-hours."]}}